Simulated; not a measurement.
{"series": "infrared bands: on α-cristobalite SiO₂(101) with 4.9 single silanols per nm²: first MoCl₅ binds at O–H and loses Cl as HCl; and in this step a molecule swaps Et for the grafted group's Cl", "what_changes": "the molecule", "about": "These values are gathered from the members' own records, and the series may have further members that aren't given here. A pair of members is compared in the methods that have both. The methods disagree on it if two put it in opposite orders, each by more than any stated margin, and it's otherwise too close to tell if one is within that margin. Signs are counted likewise. A percentage is null where the mean size is within the margin. Agreement between methods doesn't show that they're right.", "quantities": [{"quantity": "the harmonic wavenumber of the mean C–H stretch of CH₃ on C, after the step, in cm⁻¹", "methods_and_checks": ["Plane-wave PAW DFT on slabs in VASP 6.6.1, with each method's force constants at its own minimum, for the atoms around the named group alone. In the quantity's name, M stands for an added group's central atom, A for one of the face's own atoms other than C, N, O or a chalcogen, and Hal for a halogen. A mean is over r²SCAN+rVV10's modes of that motion, by our code's assignment, whatever their phase or intensity, so neither it nor a highest mode need be where a member's band peaks. The other methods' modes are matched to those. Anharmonicity, which these values lack, lowers a stretch of H by about 4%, or more if it's hydrogen-bonded. Against 27 measured bands of groups on oxides and nitrides, mostly as powders or films, r²SCAN+rVV10's wavenumbers (with anharmonicity for stretches of H, and otherwise harmonic) are a median 1.5% off, or 27 cm⁻¹, with 11 too high. 25 are within 6%, and the worst is 9% off. Of 24 differences of 20 cm⁻¹ or more between like bands, 19 have the right sign, and their median error is 60%. 2 more measured bands couldn't be matched with a calculated one. 1 hadn't finished, and couldn't turn the verdict. That missed our marks, which were a median of 2.5%, nine in ten within 6%, four signs in five, and differences to 50%."], "members": [{"member": "AlEt₃ monomer", "r²SCAN+rVV10": 3070.0, "rev-vdW-DF2": 2982.0, "PBEsol": 2996.0}, {"member": "BEt₃", "r²SCAN+rVV10": 3042.0, "rev-vdW-DF2": 2962.0, "PBEsol": 2963.0}], "agreement": {"margin": 10.0, "all methods": {"on_each_member's_sign": {"agree": 2, "disagree": 0}, "on_each_pair's_order": {"agree": 1, "disagree": 0}}, "rev-vdW-DF2 against r²SCAN+rVV10": {"on_each_member's_sign": {"agree": 2, "disagree": 0}, "on_each_pair's_order": {"agree": 1, "disagree": 0}, "mean_difference": -84.0, "mean_absolute_difference_as_percent_of_the_mean_size": 2.7, "mean_absolute_difference_in_changes_between_members_as_percent_of_their_mean_size": 28.6}, "PBEsol against r²SCAN+rVV10": {"on_each_member's_sign": {"agree": 2, "disagree": 0}, "on_each_pair's_order": {"agree": 1, "disagree": 0}, "mean_difference": -76.5, "mean_absolute_difference_as_percent_of_the_mean_size": 2.5, "mean_absolute_difference_in_changes_between_members_as_percent_of_their_mean_size": 17.9}}}, {"quantity": "the harmonic wavenumber of the mean C–H stretch of CH₂ on C and M, after the step, in cm⁻¹", "methods_and_checks": ["Plane-wave PAW DFT on slabs in VASP 6.6.1, with each method's force constants at its own minimum, for the atoms around the named group alone. In the quantity's name, M stands for an added group's central atom, A for one of the face's own atoms other than C, N, O or a chalcogen, and Hal for a halogen. A mean is over r²SCAN+rVV10's modes of that motion, by our code's assignment, whatever their phase or intensity, so neither it nor a highest mode need be where a member's band peaks. The other methods' modes are matched to those. Anharmonicity, which these values lack, lowers a stretch of H by about 4%, or more if it's hydrogen-bonded. Against 27 measured bands of groups on oxides and nitrides, mostly as powders or films, r²SCAN+rVV10's wavenumbers (with anharmonicity for stretches of H, and otherwise harmonic) are a median 1.5% off, or 27 cm⁻¹, with 11 too high. 25 are within 6%, and the worst is 9% off. Of 24 differences of 20 cm⁻¹ or more between like bands, 19 have the right sign, and their median error is 60%. 2 more measured bands couldn't be matched with a calculated one. 1 hadn't finished, and couldn't turn the verdict. That missed our marks, which were a median of 2.5%, nine in ten within 6%, four signs in five, and differences to 50%."], "members": [{"member": "AlEt₃ monomer", "note": "Here it's the mean C–H stretch of CH₂ on C and Mo.", "r²SCAN+rVV10": 3089.0, "rev-vdW-DF2": 2998.0, "PBEsol": 2993.0}, {"member": "BEt₃", "note": "Here it's the mean C–H stretch of CH₂ on C and Mo.", "r²SCAN+rVV10": 3121.0, "rev-vdW-DF2": 3036.0, "PBEsol": 3049.0}], "agreement": {"margin": 10.0, "all methods": {"on_each_member's_sign": {"agree": 2, "disagree": 0}, "on_each_pair's_order": {"agree": 1, "disagree": 0}}, "rev-vdW-DF2 against r²SCAN+rVV10": {"on_each_member's_sign": {"agree": 2, "disagree": 0}, "on_each_pair's_order": {"agree": 1, "disagree": 0}, "mean_difference": -88.0, "mean_absolute_difference_as_percent_of_the_mean_size": 2.8, "mean_absolute_difference_in_changes_between_members_as_percent_of_their_mean_size": 18.8}, "PBEsol against r²SCAN+rVV10": {"on_each_member's_sign": {"agree": 2, "disagree": 0}, "on_each_pair's_order": {"agree": 1, "disagree": 0}, "mean_difference": -84.0, "mean_absolute_difference_as_percent_of_the_mean_size": 2.7, "mean_absolute_difference_in_changes_between_members_as_percent_of_their_mean_size": 75.0}}}, {"quantity": "the harmonic wavenumber of the mean umbrella of CH₃ on C, after the step, in cm⁻¹", "methods_and_checks": ["Plane-wave PAW DFT on slabs in VASP 6.6.1, with each method's force constants at its own minimum, for the atoms around the named group alone. In the quantity's name, M stands for an added group's central atom, A for one of the face's own atoms other than C, N, O or a chalcogen, and Hal for a halogen. A mean is over r²SCAN+rVV10's modes of that motion, by our code's assignment, whatever their phase or intensity, so neither it nor a highest mode need be where a member's band peaks. The other methods' modes are matched to those. Anharmonicity, which these values lack, lowers a stretch of H by about 4%, or more if it's hydrogen-bonded. Against 27 measured bands of groups on oxides and nitrides, mostly as powders or films, r²SCAN+rVV10's wavenumbers (with anharmonicity for stretches of H, and otherwise harmonic) are a median 1.5% off, or 27 cm⁻¹, with 11 too high. 25 are within 6%, and the worst is 9% off. Of 24 differences of 20 cm⁻¹ or more between like bands, 19 have the right sign, and their median error is 60%. 2 more measured bands couldn't be matched with a calculated one. 1 hadn't finished, and couldn't turn the verdict. That missed our marks, which were a median of 2.5%, nine in ten within 6%, four signs in five, and differences to 50%."], "members": [{"member": "AlEt₃ monomer", "r²SCAN+rVV10": 1383.0, "rev-vdW-DF2": 1349.0, "PBEsol": 1325.0}, {"member": "BEt₃", "r²SCAN+rVV10": 1368.0, "rev-vdW-DF2": 1336.0, "PBEsol": 1303.0}], "agreement": {"margin": 10.0, "all methods": {"on_each_member's_sign": {"agree": 2, "disagree": 0}, "on_each_pair's_order": {"agree": 1, "disagree": 0}}, "rev-vdW-DF2 against r²SCAN+rVV10": {"on_each_member's_sign": {"agree": 2, "disagree": 0}, "on_each_pair's_order": {"agree": 1, "disagree": 0}, "mean_difference": -33.0, "mean_absolute_difference_as_percent_of_the_mean_size": 2.4, "mean_absolute_difference_in_changes_between_members_as_percent_of_their_mean_size": 13.3}, "PBEsol against r²SCAN+rVV10": {"on_each_member's_sign": {"agree": 2, "disagree": 0}, "on_each_pair's_order": {"agree": 1, "disagree": 0}, "mean_difference": -61.5, "mean_absolute_difference_as_percent_of_the_mean_size": 4.5, "mean_absolute_difference_in_changes_between_members_as_percent_of_their_mean_size": 46.7}}}, {"quantity": "the harmonic wavenumber of the highest heavy-atom stretch of CH₃ on C, after the step, in cm⁻¹", "methods_and_checks": ["Plane-wave PAW DFT on slabs in VASP 6.6.1, with each method's force constants at its own minimum, for the atoms around the named group alone. In the quantity's name, M stands for an added group's central atom, A for one of the face's own atoms other than C, N, O or a chalcogen, and Hal for a halogen. A mean is over r²SCAN+rVV10's modes of that motion, by our code's assignment, whatever their phase or intensity, so neither it nor a highest mode need be where a member's band peaks. The other methods' modes are matched to those. Anharmonicity, which these values lack, lowers a stretch of H by about 4%, or more if it's hydrogen-bonded. Against 27 measured bands of groups on oxides and nitrides, mostly as powders or films, r²SCAN+rVV10's wavenumbers (with anharmonicity for stretches of H, and otherwise harmonic) are a median 1.5% off, or 27 cm⁻¹, with 11 too high. 25 are within 6%, and the worst is 9% off. Of 24 differences of 20 cm⁻¹ or more between like bands, 19 have the right sign, and their median error is 60%. 2 more measured bands couldn't be matched with a calculated one. 1 hadn't finished, and couldn't turn the verdict. That missed our marks, which were a median of 2.5%, nine in ten within 6%, four signs in five, and differences to 50%."], "members": [{"member": "AlEt₃ monomer", "r²SCAN+rVV10": 991.0, "rev-vdW-DF2": 972.0, "PBEsol": 1000.0}, {"member": "BEt₃", "r²SCAN+rVV10": 980.0, "rev-vdW-DF2": 957.0, "PBEsol": 982.0}], "agreement": {"margin": 10.0, "all methods": {"on_each_member's_sign": {"agree": 2, "disagree": 0}, "on_each_pair's_order": {"agree": 1, "disagree": 0}}, "rev-vdW-DF2 against r²SCAN+rVV10": {"on_each_member's_sign": {"agree": 2, "disagree": 0}, "on_each_pair's_order": {"agree": 1, "disagree": 0}, "mean_difference": -21.0, "mean_absolute_difference_as_percent_of_the_mean_size": 2.1, "mean_absolute_difference_in_changes_between_members_as_percent_of_their_mean_size": 36.4}, "PBEsol against r²SCAN+rVV10": {"on_each_member's_sign": {"agree": 2, "disagree": 0}, "on_each_pair's_order": {"agree": 1, "disagree": 0}, "mean_difference": 5.5, "mean_absolute_difference_as_percent_of_the_mean_size": 0.6, "mean_absolute_difference_in_changes_between_members_as_percent_of_their_mean_size": 63.6}}}, {"quantity": "the harmonic wavenumber of the mean scissor of CH₂ on C and M, after the step, in cm⁻¹", "methods_and_checks": ["Plane-wave PAW DFT on slabs in VASP 6.6.1, with each method's force constants at its own minimum, for the atoms around the named group alone. In the quantity's name, M stands for an added group's central atom, A for one of the face's own atoms other than C, N, O or a chalcogen, and Hal for a halogen. A mean is over r²SCAN+rVV10's modes of that motion, by our code's assignment, whatever their phase or intensity, so neither it nor a highest mode need be where a member's band peaks. The other methods' modes are matched to those. Anharmonicity, which these values lack, lowers a stretch of H by about 4%, or more if it's hydrogen-bonded. Against 27 measured bands of groups on oxides and nitrides, mostly as powders or films, r²SCAN+rVV10's wavenumbers (with anharmonicity for stretches of H, and otherwise harmonic) are a median 1.5% off, or 27 cm⁻¹, with 11 too high. 25 are within 6%, and the worst is 9% off. Of 24 differences of 20 cm⁻¹ or more between like bands, 19 have the right sign, and their median error is 60%. 2 more measured bands couldn't be matched with a calculated one. 1 hadn't finished, and couldn't turn the verdict. That missed our marks, which were a median of 2.5%, nine in ten within 6%, four signs in five, and differences to 50%."], "members": [{"member": "AlEt₃ monomer", "note": "Here it's the mean scissor of CH₂ on C and Mo.", "r²SCAN+rVV10": 1430.0, "rev-vdW-DF2": 1387.0, "PBEsol": 1355.0}, {"member": "BEt₃", "note": "Here it's the mean scissor of CH₂ on C and Mo.", "r²SCAN+rVV10": 1444.0, "rev-vdW-DF2": 1404.0, "PBEsol": 1383.0}], "agreement": {"margin": 10.0, "all methods": {"on_each_member's_sign": {"agree": 2, "disagree": 0}, "on_each_pair's_order": {"agree": 1, "disagree": 0}}, "rev-vdW-DF2 against r²SCAN+rVV10": {"on_each_member's_sign": {"agree": 2, "disagree": 0}, "on_each_pair's_order": {"agree": 1, "disagree": 0}, "mean_difference": -41.5, "mean_absolute_difference_as_percent_of_the_mean_size": 2.9, "mean_absolute_difference_in_changes_between_members_as_percent_of_their_mean_size": 21.4}, "PBEsol against r²SCAN+rVV10": {"on_each_member's_sign": {"agree": 2, "disagree": 0}, "on_each_pair's_order": {"agree": 1, "disagree": 0}, "mean_difference": -68.0, "mean_absolute_difference_as_percent_of_the_mean_size": 4.7, "mean_absolute_difference_in_changes_between_members_as_percent_of_their_mean_size": 100.0}}}]}